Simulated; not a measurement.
{"formula": "Na2SrThSe4", "space_group": "P2/m", "property": "refractive index and optical absorption", "method": {"name": "r²SCAN+rVV10 by independent particles, moved to HSE06's gap, without excitons, local fields, phonons or spin–orbit coupling", "program": "dft", "known_error": "In our tests on 54 crystals with direct gaps over 1.2 eV, it missed the refractive index measured below the gap by 3% on average, while Abbe numbers were about a quarter too high, and absorption near the edge was often only half the measured."}, "notes": ["The onsets share the error of HSE06's gap. In our tests on 150 semiconductors to which it gave 1 to 4 eV, HSE06 missed the measured gap by 0.3 eV on average, and was up to about 1 eV too narrow in ionic ones.", "The remaining notes are on the crystal's structure and ground state.", "The gap in r²SCAN+rVV10 is typically 20 to 30% too narrow, by our tests."], "caution": "Some of these results are doubtful; see the notes after them.", "values": {"refractive_index_at_long_wavelengths": 2.3, "electronic_permittivity": 5.29, "refractive_index_at_589_nm": 2.45, "refractive_index_at_589_nm_by_polarisation": {"at 41° from a": 2.35, "along b": 2.48, "at 22° from c": 2.5}, "birefringence_at_long_wavelengths": 0.119, "birefringence_at_589_nm": 0.148, "abbe_number": null, "onset_of_direct_absorption_at_1_per_μm_eV": 3.43, "onset_above_band_gap_eV": 0.73, "onset_of_direct_absorption_at_10_per_μm_eV": 3.64, "direct_absorption_at_589_nm_per_μm": 0, "efficiency_of_an_ideal_solar_cell_0.5_μm_thick_by_direct_absorption_percent": 2.7}, "structure": {"cell": {"a": 7.274, "b": 4.33, "c": 7.502, "beta": 109.66}, "sites": [["Na", "1a", 0, 0, 0], ["Na", "1f", 0, 0.5, 0.5], ["Sr", "1e", 0.5, 0.5, 0], ["Th", "1g", 0.5, 0, 0.5], ["Se", "2m", 0.2584, 0, 0.7354], ["Se", "2n", 0.26, 0.5, 0.2672]], "relaxed_in": "r²SCAN+rVV10", "starting_structure": "a calculated one from the Alexandria database"}, "ground_state": {"method": "r²SCAN+rVV10", "program": "dft", "energy_above_hull_meV_per_atom": 24, "magnetic_order": "none"}, "notes_on_the_results": {"notes": ["Every transition is moved up by 0.36 eV, which makes the least direct gap 2.72 eV, as in HSE06. The band gap in HSE06 is 2.70 eV, and without phonons nothing is absorbed between the two.", "The transition across r²SCAN+rVV10's least direct gap, at Γ, is weak: its Kane energy 2|p|²/m is 0.08 eV, as a mean over polarisations. The first transition at that point whose mean Kane energy is 1 eV or more lies 0.90 eV higher.", "Direct absorption that is under 1 per μm, but can still matter in a thick piece, begins at the least direct gap of 2.72 eV.", "Some polarisation reaches 1 per μm at 3.39 eV, and at 3.55 eV all of them do, a spread of 0.16 eV. The first polarisation lies at 53° from c and the last at 26° from c, 79° apart.", "Up to 10 eV, the mean ε₂, smoothed by 0.1 eV, has peaks of 6.8 at 4.0 eV, 7.7 at 4.7 eV and 6.8 at 7.0 eV.", "The mean index rises by 0.1295 from 656 to 486 nm, for an Abbe number of 11.2, which doesn't count, since the crystal absorbs at or near those wavelengths.", "Sunlight (AM1.5G) offers 4.0 mA/cm² above the band gap of 2.70 eV, of which a film 500 nm thick on a mirror, with no reflection at its front, absorbs 1.2. With only the radiative loss of a perfect absorber with that gap, a film's efficiency would be 2.7%.", "Spin–orbit coupling, which is left out, narrows the least direct gap by 0.11 eV, and may move the onsets by as much."]}, "run_times": {"this_property": ["HSE06 single point with band energies (8 atoms, 48 k-points, bands at 8 k-points): 10 s on 16 vCPUs (AMD EPYC).", "r²SCAN+rVV10 single point with independent-particle optics (8 atoms, 80 k-points, 110 bands, k·p interpolation between the k-points): 39 s on 4 vCPUs (AMD EPYC).", "r²SCAN+rVV10 single point with independent-particle optics (8 atoms, 80 k-points, 1 k-point for the optics, 33 empty bands): 17 s on 4 vCPUs (AMD EPYC).", "Together these used 6.4 vCPU-minutes."]}}